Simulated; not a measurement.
{"molecule": "HfCl3(StBu)", "what": "The cross section and rate for the ionisation of (tert-butanethiolato)trichlorohafnium by electrons, with its polarisability, in the gas", "formula": "C4H9Cl3HfS", "ligands": {"StBu": "tert-butanethiolato"}, "about": "Each species is calculated as one molecule in vacuum, in its lowest form found. Molecules are chosen to fill series, and some have never been made.", "series": ["The ions of MCl3(StBu), in the gas", "The ions of HfCl3X, in the gas"], "method": {"structure": "The lowest form found of the neutral, a singlet, from starts that the learned potential OrbMol-v2 proposed. It was relaxed in ωB97X-D3(BJ), in PySCF.", "cross_section": "The binary-encounter-Bethe (BEB) model of Kim and Rudd (Phys. Rev. A 50, 3954), a formula with no fitted constant, on the binding and kinetic energies of Hartree–Fock orbitals from PySCF 2.15.1. Those are in def2-TZVP. The level with the largest share (96%) of the orbital that ωB97X-D3(BJ)'s ion lacks is moved to ωB97M-V's vertical ionisation energy, as is any that lies above that, and the others keep Hartree–Fock's energies, which are often too deep. The rates depend strongly on those levels, so they're rougher than the peak. It's the total over all the ions that a collision gives, but leaves out excitation followed by autoionisation. Orbitals of like energies are listed together. Atoms beyond Ne have that basis uncontracted, and SBKJC core potentials, after Huo and Kim (Chem. Phys. Lett. 319, 576). Ionisation from those cores is left out.", "on_G₀W₀'s_levels": "The same sum, on ωB97X-D3(BJ)'s orbitals in that basis, with their binding energies from PySCF's G₀W₀ (density-fitted, by analytic continuation), and with no level moved. Each estimates a band of the photoelectron spectrum, without spin–orbit coupling, though beyond about 20 eV a real band often breaks up into satellites. Levels that DFT puts deeper than 40 eV only keep DFT's energies, and are marked so. A level's make-up is Löwdin's, in the free atoms' orbitals.", "dipole_and_polarisability": "ωB97M-V without its VV10 term, in PySCF, with all electrons in x2c-TZVPPall and diffuse functions. The polarisability is the electronic part alone, from the dipole in small static fields."}, "checks_against_measurements": ["On 1 measured peak cross section of a transition metal's compound, BEB on Hartree–Fock's levels is off by 0.30 Å² (2.0%), but that is too few to judge. BEB on G₀W₀'s levels is off by 9.7%.", "The rates, and the cross sections away from the peak, aren't checked.", "On 23 measured first photoelectron bands of transition metals' compounds (mostly closed shells), G₀W₀ is off by a mean of 0.25 eV (2.6%) and at most 0.7 eV, which passes the limit of 5% that was set beforehand. Their deeper levels aren't checked.", "On 16 measured polarisabilities (of hydrides, halides, three metallocenes and OsO4), ωB97M-V is off by a mean of 0.31 Å³ (3.6%), which passes the limit of 6% that was set beforehand, as do its trends. It had no case like this one, so this counts as unchecked."], "vertical_ionisation_energy_eV": {"ωB97M-V": 9.35, "PBE0-D3(BJ)": 9.19, "r²SCAN-D4": 9.12, "B2GP-PLYP-D3(BJ)": 9.32}, "Hartree–Fock_orbitals_[binding_eV,kinetic_eV,electrons]": [[10.2, 21.0, 2, "moved to the ionisation energy"], [11.2, 24.3, 2], [12.4, 28.4, 2], [12.7, 24.4, 4], [13.0, 23.0, 2], [13.5, 23.1, 4], [13.6, 27.4, 4], [14.1, 27.4, 4], [14.3, 26.2, 2], [14.7, 26.1, 4], [15.5, 25.9, 4], [17.1, 25.9, 4], [17.3, 23.0, 2], [20.4, 33.2, 2], [25.4, 18.7, 2], [26.1, 34.7, 4], [29.4, 15.8, 6], [30.8, 31.9, 2], [47.0, 43.0, 6], [83.7, 33.2, 2], [306.3, 435.9, 8]], "BEB_cross_section_Å²": {"10 eV": 0.128, "12 eV": 0.617, "15 eV": 2.86, "20 eV": 9.02, "30 eV": 17.5, "50 eV": 24.4, "70 eV": 25.8, "100 eV": 25.0, "200 eV": 19.6, "500 eV": 11.3, "1000 eV": 6.84}, "its_peak": {"eV": 72, "Å²": 25.8}, "BEB_rate_coefficient_for_Maxwellian_electrons_m³_per_s": {"kT = 2 eV": {"value": 4.7e-16, "with_the_methods'_highest_and_lowest_ionisation_energies": [4.7e-16, 5.1e-16]}, "kT = 3 eV": {"value": 4.3e-15, "with_the_methods'_highest_and_lowest_ionisation_energies": [4.3e-15, 4.5e-15]}, "kT = 5 eV": {"value": 3.1e-14, "with_the_methods'_highest_and_lowest_ionisation_energies": [3.1e-14, 3.2e-14]}, "kT = 10 eV": {"value": 1.7e-13, "with_the_methods'_highest_and_lowest_ionisation_energies": [1.7e-13, 1.7e-13]}}, "on_G₀W₀'s_levels": {"G₀W₀_levels_[binding_eV,kinetic_eV,electrons,make-up]": [[9.6, 21.9, 2, "76% S 3p"], [10.4, 25.2, 2, "71% S 3p"], [11.7, 28.2, 2, "29% S 3p, 29% C 2p"], [11.9, 25.4, 4, "83% Cl 3p"], [12.1, 23.5, 2, "87% Cl 3p"], [12.5, 24.3, 4, "68% Cl 3p"], [12.6, 31.0, 2, "53% C 2p, 21% Cl 3p"], [12.7, 24.5, 2, "66% Cl 3p"], [13.1, 26.7, 6, "65% Cl 3p"], [13.7, 24.8, 2, "69% Cl 3p"], [13.7, 28.0, 2, "47% C 2p, 33% H 1s"], [14.5, 26.1, 4, "55% C 2p, 32% H 1s"], [15.8, 26.4, 4, "66% C 2p, 26% H 1s"], [16.0, 23.3, 2, "53% C 2p, 22% H 1s"], [18.3, 34.0, 2, "32% C 2p, 25% C 2s"], [21.5, 19.9, 2, "51% S 3s, 21% C 2p"], [22.9, 35.1, 4, "46% C 2s, 32% H 1s"], [24.6, 15.8, 6, "89% Cl 3s"], [26.4, 32.0, 2, "60% C 2s"], [42.7, 43.0, 6, "98% Hf 5p", "DFT's"], [74.9, 33.6, 2, "98% Hf 5s", "DFT's"], [280.3, 435.5, 8, "99% C 1s", "DFT's"]], "BEB_cross_section_Å²": {"10 eV": 0.077, "12 eV": 0.728, "15 eV": 4.31, "20 eV": 11.5, "30 eV": 21.1, "50 eV": 28.3, "70 eV": 29.5, "100 eV": 28.3, "200 eV": 21.9, "500 eV": 12.5, "1000 eV": 7.53}, "its_peak": {"eV": 69, "Å²": 29.5}, "BEB_rate_coefficient_for_Maxwellian_electrons_m³_per_s": {"kT = 2 eV": 6.3e-16, "kT = 3 eV": 5.7e-15, "kT = 5 eV": 4e-14, "kT = 10 eV": 2.1e-13}, "agreement": "Its first level, at 9.57 eV, is 2% above ωB97M-V's vertical ionisation energy. Its peak is 14% above that on Hartree–Fock's levels, and its rate at kT = 3 eV is 33% above theirs."}, "in_ωB97M-V": {"dipole_moment_D": 3.01, "mean_polarisability_Å³": 22.7}, "atoms_in_ωB97X-D3(BJ)_Å": "Hf 0.000 0.000 0.000; Cl 0.154 -1.851 1.414; Cl 0.799 1.918 1.064; Cl 1.254 -0.415 -1.902; C -4.621 0.469 0.341; C -3.190 0.966 0.565; C -2.642 0.412 1.882; C -3.139 2.495 0.556; S -2.193 0.344 -0.871; H -4.661 -0.631 0.331; H -5.272 0.835 1.153; H -5.019 0.838 -0.616; H -2.642 -0.688 1.891; H -3.263 0.761 2.723; H -1.620 0.776 2.094; H -2.113 2.861 0.711; H -3.775 2.893 1.365; H -3.507 2.894 -0.401", "run_times": ["ωB97X-D3(BJ) relaxations of a neutral species, with its vibrations, and its single points in four functionals and with spin–orbit coupling, and its ions at that structure, its Hartree–Fock orbitals and its dipole in small fields, in PySCF (18 atoms): 1,423 s on 16 vCPUs (AMD EPYC).", "ωB97X-D3(BJ) single points of a neutral and its cation, with the neutral's Hartree–Fock orbitals and G0W0 levels, in PySCF (18 atoms): 307 s on 16 vCPUs (Intel Xeon)."]}